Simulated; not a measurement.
{"property": "core-level binding energies and their shifts (XPS)", "surface": "Si(100)-(2×1), with one OH and one H on each dimer, and every OH on the same side of the row", "species": "SF6 (sulfur hexafluoride), after a reaction on the surface. It is split into F4S (with no bond to the surface) and 2 × F (bonded to the surface's Si). Within the adsorbate 2 S–F bonds opened. Within the slab 1 Si–Si bond opened.", "structure_from": "r²SCAN+rVV10 in our DFT code relaxed it, after a search with a learned potential. That search was for the whole adsorbate and met this product on the way, so other products may lie lower, and the barrier to it wasn't calculated. In that functional it lies at -3.87 eV from the clean slab and the free adsorbate.", "series": ["Core levels of the products of the adsorption of fluorinating gases on Si(100)-(2×1), with one OH and one H on each dimer, and every OH on the same side of the row, changing the gas", "Core levels of the products of the adsorption of compounds of S on Si(100)-(2×1), with one OH and one H on each dimer, and every OH on the same side of the row, changing the ligands", "Core levels of the products of the adsorption of SF6 on Si(100), changing how the surface is ended"], "slab": "The slab was cut from the bulk crystal, with 7 atomic layers and an H-capped back. The lowest 2 layers and their H are held. The best arrangements from annealing with the learned potential PET-MAD-S were at most 0.01 eV lower in DFT. Here its cell has 56 Si, 24 H, 4 O, S and 6 F in all, on 1.18 nm², which makes 0.85 of the added species per nm². The clean face is metastable, as a rearranged form of a slab of 84 atoms lies about 0.8 eV lower in r²SCAN+rVV10.", "definition": "A binding energy is the energy that takes one electron out of that atom's core shell, with the other electrons relaxed and the nuclei held, as in the main line of an X-ray photoelectron spectrum (XPS). It counts from the clean face's vacuum level, with the substrate's own lines held where they are on the clean face, as spectra are aligned in practice. A measured spectrum counts from the sample's Fermi level, and so lies several eV lower, so it's the distances between the lines here, the substrate's included, that compare with one. A shift is this line less the other, so that a positive one is a higher binding energy. Its initial-state part is the change in the depth of the shell's Kohn–Sham level without a hole, and its final-state part is the rest, which is negative where the hole is better screened. Satellites, multiplets and vibrations are left out.", "method": "Plane-wave PAW DFT in VASP 6.6.1, in r²SCAN, HSE06 and PBEsol, all on that one structure, with a cutoff of 450 eV, real-space projectors, Gaussian smearing of 0.05 eV, a shifted 2×2 mesh, and the Coulomb kernel cut off across the vacuum. The PAW files are Si_GW, H, O, S_GW and F. Each energy is the difference of two self-consistent total energies, with and without the hole (ΔSCF). The hole is spherical and has no spin, and the rest of the core is frozen. The runs have no spin. The electron leaves the slab. Our own classical correction turns the thin slab, with a hole in every cell, into a thick solid with one hole. It treats the hole as a charge in a layered dielectric (after Komsa and Pasquarello, Phys. Rev. Lett. 110, 095505, 2013), whose permittivity is the slab's own answer to a field in r²SCAN. With a hole the bands' fillings are held, with few or no empty bands, so VASP's warnings of too few bands and of their order are expected. The energy is minimised until a step gains under 3 meV, or for at most 16 steps (twice, if those still gain over 30), in PBEsol from the ground state's orbitals, and then in each other functional from the last one's. That aims at the state which grows out of the ground state, though where the hole pulls an empty level down, electrons can drift into it. HSE06 took one point of that mesh, plus r²SCAN's change from there to the whole mesh. Charges are Bader's, from critic2, and count the hole's own. They're only a rough guide to a shift, since a hole makes its atom's basin swell, and the border between two atoms of one element moves easily. So a species' gain of Bader electrons overstates what the hole draws from the slab, most of all where its atom is bonded to the surface. A bond here is a distance within about 0.4 Å of the sum of two covalent radii.", "scale": "The calculation gives only differences, so each functional is made to match one measured line of each element, which no shift depends on: F 1s at 694.31 eV in HF gas (as given by Beach, 1985); S 2p3/2 at 170.2 eV in H2S gas (as given by Jolly, 1980); Si 2p3/2 at 107.1 eV in SiH4 gas (our estimate from the 107.3 eV that Ozaki et al., 2016 give for Si 2p, which we take for the doublet's centre).", "known_errors": "Our lab check was on bare and ended faces of Si, Ge, diamond and SiC, small organic molecules on Si and Ge, and bare III–V faces. r²SCAN missed 31 measured shifts between two lines of one element in one sample by 0.12 eV on average, or 25% of their mean size (HSE06 by 0.12 eV and PBEsol by 0.14 eV), and by 0.6 at most, and had the right sign in 24 of the 25 of 0.2 eV or more. It missed 6 distances between lines of unlike elements by 0.17 eV on average, or 0.06% (HSE06 by 0.16 eV and PBEsol by 0.24 eV), and by 0.3 at most. In a change of those from one species or surface to another it missed by 0.23 eV, or 25% of the changes' mean size. That met our own marks. It had no case like this one, with such a species on this sort of substrate, so these values' errors may be larger. On the molecules by which we chose the PAW files, r²SCAN's shifts differed on average from those of all-electron PySCF, whose whole core relaxes, by 0.03 eV for F (3%; 8 molecules; 0.01 eV in the final-state part alone), 0.29 eV for S (6%; 6 molecules; 0.05 eV in the final-state part alone) and 0.18 eV for Si (7%; 6 molecules; 0.11 eV in the final-state part alone). In tests on a few insulators and semiconductors, a line moved by 0.03 eV on average and 0.16 at most with the holes twice as far apart, at the same coverage (21 holes, in PBEsol); by 0.03 eV on average and 0.10 at most with a thicker slab (9 holes, in PBEsol); by 0.01 eV on average and 0.08 at most with a finer k-mesh (15 holes, in PBEsol); by 0.03 eV on average and 0.13 at most with a cutoff of 600 eV and exact projectors (9 holes, in r²SCAN). No shift of a surface species from a free molecule was checked against measurements, and such a one also has the error of the face's vacuum level. The lines are for this coverage, and include the field of the species in the other cells. In three PBEsol tests outside metals, a quarter of the coverage moved a line by 0.14 to 0.37 eV, or 14 to 27% of the species' change to the vacuum level. A line also depends on its structure: bonds 0.02 Å shorter moved one molecule's Hf 4f by 0.22 eV.", "substrate": {"about": "Its own lines are of a hole on one atom near the clean slab's middle, which is only 6 Å under its outermost atoms, moved by their initial-state shifts to the mean of that element's atoms there.", "binding_energy_eV": {"Si 2p3/2": {"r²SCAN": 103.57, "HSE06": 103.68, "PBEsol": 103.71}}, "standard_deviation_of_those_atoms'_levels_in_r²SCAN_eV": {"Si": 0.15}, "electronic_permittivity_in_the_slab's_middle_in_r²SCAN": 11.1, "change_of_the_vacuum_level_from_the_clean_face's_in_r²SCAN_eV": 0.45}, "lines": [{"line": "F 1s", "atom": "F1", "which_is": "F, bonded to Si of the surface", "atoms_like_it_with_itself": 2, "bond_lengths_ang": {"surface Si": [1.61]}, "height_over_the_clean_face's_outermost_heavy_atom_ang": 0.1, "binding_energy_eV": {"r²SCAN": 690.16, "HSE06": 690.1, "PBEsol": 690.09}, "shifts": [{"from": "free SF6's F bonded to S", "eV": {"r²SCAN": -4.72, "HSE06": -4.79, "PBEsol": -4.71}, "initial-state_part_in_r²SCAN_eV": -2.31, "final-state_part_in_r²SCAN_eV": -2.41}], "in_r²SCAN": {"bader_charge_without_and_with_the_hole_e": [-0.85, -0.05], "species'_gain_of_bader_electrons_with_the_hole": 0.2, "correction_for_the_hole's_images_already_included_eV": 2.63}}, {"line": "S 2p3/2", "atom": "S2", "which_is": "S in F4S (which has no bond to the surface), bonded to 4 F", "atoms_like_it_with_itself": 1, "bond_lengths_ang": {"F": [1.56, 1.56, 1.65, 1.77]}, "height_over_the_clean_face's_outermost_heavy_atom_ang": 1.6, "doubt": "Its energy was slow to settle, probably as electrons drifted into a level that the hole pulls down. So every functional's value may include some or all of that transfer, and a measured line may be split, or lie higher. The hole draws much of an electron from the slab, although its species has no bond to the surface. That state may be weak in a spectrum, whose main line would then lie higher.", "binding_energy_eV": {"r²SCAN": 173.66, "HSE06": 174.32, "PBEsol": 173.32}, "shifts": [{"from": "free SF6's S bonded to 6 F", "eV": {"r²SCAN": -6.43, "HSE06": -6.07, "PBEsol": -6.25}, "initial-state_part_in_r²SCAN_eV": -3.68, "final-state_part_in_r²SCAN_eV": -2.75}], "in_r²SCAN": {"bader_charge_without_and_with_the_hole_e": [2.61, 2.03], "species'_gain_of_bader_electrons_with_the_hole": 0.63, "correction_for_the_hole's_images_already_included_eV": 2.67}}, {"line": "F 1s", "atom": "F3", "which_is": "F in F4S (which has no bond to the surface), bonded to S", "atoms_like_it_with_itself": 2, "bond_lengths_ang": {"S": [1.77]}, "hydrogen_bonds": ["accepted from O, 1.77 Å from the H"], "height_over_the_clean_face's_outermost_heavy_atom_ang": 0.5, "binding_energy_eV": {"r²SCAN": 689.9, "HSE06": 689.82, "PBEsol": 689.87}, "shifts": [{"from": "free SF6's F bonded to S", "eV": {"r²SCAN": -4.98, "HSE06": -5.07, "PBEsol": -4.93}, "initial-state_part_in_r²SCAN_eV": -2.31, "final-state_part_in_r²SCAN_eV": -2.67}], "in_r²SCAN": {"bader_charge_without_and_with_the_hole_e": [-0.67, 0.02], "species'_gain_of_bader_electrons_with_the_hole": 0.14, "range_of_the_like_atoms'_initial-state_shifts_from_this_one_eV": [0.0, 0.7], "correction_for_the_hole's_images_already_included_eV": 2.95}}, {"line": "F 1s", "atom": "F4", "which_is": "F in F4S (which has no bond to the surface), bonded to S", "atoms_like_it_with_itself": 2, "bond_lengths_ang": {"S": [1.56]}, "height_over_the_clean_face's_outermost_heavy_atom_ang": 2.5, "rerun": "So r²SCAN and HSE06 were run again from r²SCAN's own ground state, which stops sooner, with less of that transfer, and those are the values here. Where a transfer is real, the first value may be the better one. PBEsol's correction for the images takes the new dipole too. At first r²SCAN gave 692.45 eV.", "doubt": "Its energy was slow to settle, probably as electrons drifted into a level that the hole pulls down. So every functional's value may include some or all of that transfer, and a measured line may be split, or lie higher. ", "binding_energy_eV": {"r²SCAN": 692.73, "HSE06": 692.75, "PBEsol": 692.5}, "shifts": [{"from": "free SF6's F bonded to S", "eV": {"r²SCAN": -2.15, "HSE06": -2.14, "PBEsol": -2.29}, "initial-state_part_in_r²SCAN_eV": -0.07, "final-state_part_in_r²SCAN_eV": -2.08}], "in_r²SCAN": {"bader_charge_without_and_with_the_hole_e": [-0.66, 0.05], "species'_gain_of_bader_electrons_with_the_hole": 0.29, "correction_for_the_hole's_images_already_included_eV": 3.13}}, {"line": "Si 2p3/2", "atom": "Si5", "which_is": "surface Si bonded to O and 2 Si, and to F of the species", "atoms_like_it_with_itself": 1, "bond_lengths_ang": {"O": [1.64], "Si": [2.34, 2.34], "species F": [1.61]}, "height_over_the_clean_face's_outermost_heavy_atom_ang": -1.5, "binding_energy_eV": {"r²SCAN": 105.51, "HSE06": 105.61, "PBEsol": 105.43}, "shifts": [{"from": "the substrate's own line", "eV": {"r²SCAN": 1.94, "HSE06": 1.92, "PBEsol": 1.72}, "initial-state_part_in_r²SCAN_eV": 1.07, "final-state_part_in_r²SCAN_eV": 0.87}], "in_r²SCAN": {"bader_charge_without_and_with_the_hole_e": [1.57, 0.86], "correction_for_the_hole's_images_already_included_eV": 2.41}}, {"line": "Si 2p3/2", "atom": "Si6", "which_is": "surface Si bonded to H and 2 Si, and to F of the species", "atoms_like_it_with_itself": 1, "bond_lengths_ang": {"H": [1.49], "Si": [2.35, 2.35], "species F": [1.61]}, "height_over_the_clean_face's_outermost_heavy_atom_ang": -1.5, "binding_energy_eV": {"r²SCAN": 104.97, "HSE06": 105.08, "PBEsol": 104.93}, "shifts": [{"from": "the substrate's own line", "eV": {"r²SCAN": 1.4, "HSE06": 1.39, "PBEsol": 1.22}, "initial-state_part_in_r²SCAN_eV": 0.74, "final-state_part_in_r²SCAN_eV": 0.66}], "in_r²SCAN": {"bader_charge_without_and_with_the_hole_e": [1.35, 0.5], "correction_for_the_hole's_images_already_included_eV": 2.41}}], "agreement_of_the_functionals": {"shifts_whose_sign_they_agree_on": 6, "shifts_whose_sign_they_disagree_on": 0, "their_mean_span": "0.19 eV, or 5% of the shifts' mean size"}, "clean_face's_top_atoms'_binding_energies_in_r²SCAN_eV": ["Si bonded to O and 3 Si, 1.5 Å deep: 104.55", "Si bonded to H and 3 Si, 1.5 Å deep: 103.77", "Si bonded to 4 Si, 2.8 Å deep: 103.48"], "structure": {"about": "In Å, with z along the outward normal. The atoms with lines are numbered, and the rest of the species and the slab's nearest atoms follow.", "cell_ang": [[10.872, 0.0, 0.0], [0.0, 10.872, 0.0], [0.0, 0.0, 24.0]], "atoms": ["F1 0.00 0.00 0.00", "S2 1.00 -2.18 1.49", "F3 -0.12 -2.98 0.39", "F4 -0.23 -1.89 2.41", "Si5 -2.69 2.65 -1.55", "Si6 0.29 -0.32 -1.55", "F -1.76 1.72 -0.63", "F 2.00 -1.56 2.64", "F 1.34 -3.61 2.01", "H 1.35 -1.37 -1.48", "O -3.66 3.54 -0.57", "H -0.08 -4.75 0.23", "H -3.25 4.25 -0.06", "Si -4.08 1.24 -2.80", "Si -1.28 3.99 -2.85", "Si -1.41 -1.39 -2.78", "Si 1.35 1.36 -2.80", "O 3.09 -2.75 -0.03", "O -0.02 -5.68 -0.02", "H -2.91 -2.66 -0.18", "H 3.68 -2.01 0.20", "Si 0.00 -2.81 -4.07", "Si 2.75 -0.04 -4.12"]}, "run_times": ["the ground state of a slab in VASP, in PBEsol and then r²SCAN, with its answer to a field (91 atoms): 521 s on 16 vCPUs (Intel Xeon).", "the ground state of a slab in VASP, in PBEsol and then r²SCAN and then HSE06 (91 atoms): 666 s on 16 vCPUs (Intel Xeon).", "a core hole of a slab in VASP, in PBEsol and then r²SCAN, 6 runs (91 atoms): 272 to 495 s each on 16 vCPUs (AMD EPYC).", "a core hole of a slab in VASP, in PBEsol and then r²SCAN and then HSE06, 6 runs (91 atoms): 447 to 720 s each on 16 vCPUs (AMD EPYC, Intel Xeon).", "a core hole of a slab in VASP, in r²SCAN (91 atoms): 430 s on 16 vCPUs (AMD EPYC).", "a core hole of a slab in VASP, in r²SCAN and then HSE06 (91 atoms): 571 s on 16 vCPUs (AMD EPYC)."]}